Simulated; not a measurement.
{"what": "The passage of one K atom through monolayer 1H-MoS₂ with a 21.8° tilt boundary of pentagons and heptagons, with Mo–Mo bonds.", "series": ["Metals through monolayer 1H-MoS₂ with a 21.8° tilt boundary of pentagons and heptagons, with Mo–Mo bonds (the metal changes)", "K through openings in monolayer 1H-MoS₂ (the opening changes)"], "method": "Plane-wave PAW DFT in our DFT code, with a smooth cutoff about 450 eV, Gaussian smearing of 0.01 eV, a dipole correction and a search for lower electronic states at each minimum and top. Structures, and every value that names no other method, are from r²SCAN+rVV10 on Γ alone, at its own lattice constant. The values of HSE06+rVV10, rev-vdW-DF2, RPBE are single points at those structures, and not their own minima or saddles. HSE06's rVV10 has our DFT code's own fitted damping. RPBE has no dispersion. Each value under energies includes the change that r²SCAN+rVV10 gave on a Γ-centred 3×3 k-mesh. The periodic cell is neutral, with one guest, and the sheet free-standing, with no substrate, metal film or field. Energies are static, with no zero-point or thermal terms, and with collinear spin and no spin–orbit coupling.", "search": "The learned potential PET-MAD-S 1.6 proposed the structures: it dropped the atom on up to ten spots of each face (or of one, where they're alike) and put it at 16 random places in the sheet, all within 2.6 Å of the defect's middle, and relaxed 6 ways through, of which 1 had its minima relaxed in DFT. The minima and tops given here were then relaxed in r²SCAN+rVV10, with every atom free and the cell fixed, the tops by a climbing elastic band. The atom was also dropped into the widest channel in r²SCAN+rVV10 itself. The path is the lowest over all those hops, which may be joined through copies by symmetry. Hops that looked far lower than the highest weren't climbed. No path was tried on which the atom stays behind in place of one of the sheet's, so a lower route may exist.", "lab_check": "The barriers are unchecked, as we found no measured one for a metal's passage through a known opening. Against related measurements, mostly on supported sheets or bulk crystals, r²SCAN+rVV10 missed two of our marks. Taking a top under the free atom's energy plus 0.3 eV as passable, it gave 4 of 5 reported outcomes (3 of them inferred with DFT's help), but not the only one that was blocked, Au at bilayer silica. For K on graphene it gave a binding 46% (0.46 eV) stronger, and a height just over 7% lower, than those on graphite, against marks of 25% and 7%. It met our marks on 6 bond lengths in graphene's holes (1.2% off on average; 4 are EXAFS fits of N-doped carbon powders) and on adatoms' sites and magnetism (5 of 6 right, but not Co's site).", "known_errors": "The search can miss a lower path or minimum. A second one, with other random starts and twice the effort, moved 5 of 58 random cases' barriers by over 0.1 eV: one down by 0.4 eV (53%), and four up by 8 to 14%. Another learned potential led DFT to a barrier over 0.1 eV lower in 2 of 27 (by 4 to 5%), and to such a deeper minimum in 1 of 28 (by 7% of its binding). Cells about twice as large moved 10 barriers by 0.05 eV on average (1.5% of their mean, but 45% of the smallest), and their binding energies by up to 7%, though the cases that depend most on the k-mesh weren't among them. In 4 cases VASP, on the same structures, differed by up to 0.02 eV in the barrier (at most 8%) and up to 0.13 eV in the binding energy (29% of that one).", "definitions": "A minimum counts if the guest has pulled none of the sheet's atoms from its place and lies within 3.4 Å of the defect's axis, or else only where no other was found. A landing is the lowest such one that an atom dropped from that side relaxed into, which can lie within the sheet, or at which the proposed paths stopped at over 2.1 Å from the middle on that side, if the way from there has the same top. A barrier is the path's top over that landing, so it leaves out the energy to get away again afterwards. The binding energy is the free atom's and the empty sheet's, less that of the deepest minimum that counts, which needn't lie on the path. A height is over the sheet's middle plane, as that lies about the atom. The solid metal is bcc K.", "empty_sheet": {"cell": "Mo40S80", "unstrained_lattice_constant_A": 3.172, "faces_are_alike": true, "widest_straight_channel_radius_to_the_nuclei_A": 2.07, "cell_moment_muB": {"r²SCAN+rVV10": 0.0, "HSE06+rVV10": 0.0, "rev-vdW-DF2": 0.0, "RPBE": 0.0, "r²SCAN+rVV10 in VASP": 0.0}, "highest_filled_and_lowest_empty_level_from_the_upper_vacuum_eV": {"r²SCAN+rVV10": [-5.43, -5.31], "HSE06+rVV10": [-5.77, -5.17]}, "about": "The cell holds two opposed boundaries, 10.5 Å apart, and its sides were relaxed before the guest came. The second has the other element's like bonds, and the levels can be its."}, "free_atom_moment_muB": {"r²SCAN+rVV10": 1.0, "HSE06+rVV10": 1.0, "rev-vdW-DF2": 1.0, "RPBE": 1.0, "r²SCAN+rVV10 in VASP": 1.0}, "energies": {"barrier_from_above_eV": {"r²SCAN+rVV10": 7.75, "HSE06+rVV10": 7.46, "rev-vdW-DF2": 7.6, "RPBE": 8.16}, "binding_energy_eV": {"r²SCAN+rVV10": 3.4, "HSE06+rVV10": 3.51, "rev-vdW-DF2": 3.0, "RPBE": 2.6}, "top_over_the_free_atom_eV": {"r²SCAN+rVV10": 4.36, "HSE06+rVV10": 3.95, "rev-vdW-DF2": 4.59, "RPBE": 5.57}, "deepest_minimum_over_the_solid_metal_eV": {"r²SCAN+rVV10": -2.48}, "top_over_the_solid_metal_eV": {"r²SCAN+rVV10": 5.28}, "deepest_minimum_over_an_adatom_on_the_perfect_sheet_eV": {"r²SCAN+rVV10": -1.46, "HSE06+rVV10": -1.59, "rev-vdW-DF2": -1.39, "RPBE": -1.38}, "top_over_an_adatom_on_the_perfect_sheet_eV": {"r²SCAN+rVV10": 6.3, "HSE06+rVV10": 5.86, "rev-vdW-DF2": 6.21, "RPBE": 6.79}}, "agreement": {"barrier_from_above": "The 4 functionals span 0.70 eV (9% of r²SCAN+rVV10's value), and agree on the sign.", "binding_energy": "The 4 functionals span 0.91 eV (27% of r²SCAN+rVV10's value), and agree on the sign.", "top_over_the_free_atom": "The 4 functionals span 1.62 eV (37% of r²SCAN+rVV10's value), and agree on the sign."}, "rates": {"about": "log₁₀ of the passages a second of an atom at the upper landing, by Arrhenius's law with an assumed, and not calculated, attempt frequency of 10¹³ per second. It leaves out getting away on the far side, and the atom's leaving by easier ways.", "at_100_C": {"r²SCAN+rVV10": -91.7, "HSE06+rVV10": -87.8, "rev-vdW-DF2": -89.6, "RPBE": -97.2, "spread_in_decades": 9.5}, "at_400_C": {"r²SCAN+rVV10": -45.0, "HSE06+rVV10": -42.9, "rev-vdW-DF2": -43.9, "RPBE": -48.1, "spread_in_decades": 5.2}}, "landing_from_above": {"height_A": 3.54, "nearest_neighbours_A": {"S": [3.13, 3.13, 3.35, 3.35], "Mo": [3.78, 3.78]}, "guest_hirshfeld_moment_muB": 0.0, "guest_bader_charge_e": 0.89, "largest_move_of_a_sheet_atom_A": 0.07, "cell_moment_muB": {"r²SCAN+rVV10": 1.0, "HSE06+rVV10": 1.0, "rev-vdW-DF2": 1.0, "RPBE": 1.0}, "highest_filled_and_lowest_empty_level_from_the_upper_vacuum_eV": {"r²SCAN+rVV10": [-4.95, -4.73], "HSE06+rVV10": [-5.29, -4.61]}}, "top_of_the_path": {"height_A": 0.0, "nearest_neighbours_A": {"Mo": [2.4, 2.4, 2.64, 2.64], "S": [2.69, 2.69, 2.85, 2.85, 2.85, 2.85]}, "guest_hirshfeld_moment_muB": 0.0, "guest_bader_charge_e": 0.5, "largest_move_of_a_sheet_atom_A": 0.35, "cell_moment_muB": {"r²SCAN+rVV10": 1.0, "HSE06+rVV10": 1.0, "rev-vdW-DF2": 1.0, "RPBE": 1.0}, "highest_filled_and_lowest_empty_level_from_the_upper_vacuum_eV": {"r²SCAN+rVV10": [-5.51, -5.25], "HSE06+rVV10": [-5.85, -5.12]}, "energy_of_bending_the_sheet_alone_eV": 2.45}, "path": {"about": "From above to below, in r²SCAN+rVV10, without the finer mesh. Energies count from the landing from above, and the images' include the smearing's entropy.", "steps": [{"minimum_eV": 0.0, "height_A": 3.54, "nearest_neighbours_A": {"S": [3.13, 3.13, 3.35, 3.35], "Mo": [3.78, 3.78]}}, {"hop": "climbed", "top_eV": 7.74, "images_height_A": [3.54, 2.92, 1.98, 1.04, 0.0, -0.99, -2.04, -2.93, -3.54], "images_eV": [0.0, 0.58, 3.66, 7.01, 7.74, 7.11, 3.4, 0.56, 0.0], "images_cell_moment_muB": [1.0, 1.0, 1.0, 1.0, 1.0, 1.0, 1.0, 1.0, 1.0]}, {"minimum_eV": 0.0, "height_A": -3.54, "nearest_neighbours_A": {"S": [3.13, 3.13, 3.35, 3.35], "Mo": [3.78, 3.78]}}], "crosses_this_far_from_the_axis_A": 0.2}, "structures": {"about": "Cartesian positions in Å, from r²SCAN+rVV10, of the guest and of 24 of the sheet's atoms about its way.", "cell": [[16.932, 0.0, 0.0], [0.0, 20.971, 0.0], [0.0, 0.0, 17.0]], "empty": ["Mo 1.95 1.17 0.00", "S 0.56 2.29 1.57", "S 0.56 2.29 -1.57", "S -2.35 -3.32 1.53", "S -2.35 -3.32 -1.53", "S -4.81 -1.44 -1.61", "Mo -1.20 -1.83 0.00", "S -4.81 1.44 -1.61", "Mo -1.20 1.83 0.00", "S -2.35 3.32 1.53", "S -2.35 3.32 -1.53", "Mo -3.78 0.00 0.00", "S -1.87 0.00 1.51", "S -1.87 0.00 -1.51", "Mo 1.17 4.10 0.00", "S 3.65 1.44 1.61", "S 3.65 1.44 -1.61", "Mo 1.17 -4.10 0.00", "Mo 1.95 -1.17 0.00", "S 0.56 -2.29 1.58", "S 0.56 -2.29 -1.57", "S 3.65 -1.44 1.61", "S 3.65 -1.44 -1.61", "Mo 4.69 0.00 0.00"], "landing_from_above": ["K 1.31 0.00 3.54", "Mo 1.94 1.17 0.00", "S 0.54 2.31 1.57", "S 0.55 2.29 -1.57", "S -2.37 -3.33 1.54", "S -2.37 -3.32 -1.53", "S -4.83 -1.44 -1.60", "Mo -1.22 -1.83 0.00", "S -4.83 1.44 -1.60", "Mo -1.22 1.83 0.00", "S -2.37 3.33 1.53", "S -2.37 3.32 -1.53", "Mo -3.79 0.00 0.02", "S -1.87 0.00 1.52", "S -1.89 0.00 -1.50", "Mo 1.17 4.10 0.00", "S 3.64 1.45 1.62", "S 3.64 1.44 -1.60", "Mo 1.17 -4.10 0.00", "Mo 1.94 -1.17 0.00", "S 0.54 -2.31 1.57", "S 0.55 -2.29 -1.57", "S 3.64 -1.45 1.62", "S 3.64 -1.44 -1.60", "Mo 4.68 0.00 0.02"], "top_of_the_path": ["K 0.18 0.00 0.00", "Mo 2.22 1.26 0.00", "S 0.55 2.38 1.53", "S 0.55 2.38 -1.53", "S -2.47 -3.46 1.60", "S -2.47 -3.46 -1.60", "S -4.88 -1.46 -1.61", "Mo -1.44 -2.08 0.00", "S -4.88 1.46 -1.61", "Mo -1.44 2.08 0.00", "S -2.47 3.46 1.60", "S -2.47 3.46 -1.60", "Mo -3.89 0.00 0.00", "S -2.03 0.00 1.53", "S -2.03 0.00 -1.53", "Mo 1.17 4.16 0.00", "S 3.81 1.46 1.66", "S 3.81 1.46 -1.66", "Mo 1.17 -4.16 0.00", "Mo 2.22 -1.26 0.00", "S 0.55 -2.38 1.53", "S 0.55 -2.38 -1.53", "S 3.81 -1.46 1.66", "S 3.81 -1.46 -1.66", "Mo 4.80 0.00 0.00"]}, "run_times": ["relaxation with r²SCAN+rVV10 in our DFT code (3 atoms): 6 s on 8 vCPUs (AMD EPYC).", "starting structures, relaxed by the learned potential PET-MAD-S 1.6 (120 atoms): 82 s on 4 vCPUs (AMD EPYC).", "relaxation with r²SCAN+rVV10 in our DFT code (120 atoms): 46 s on 16 vCPUs (AMD EPYC).", "r²SCAN+rVV10 relaxations in our DFT code, with searches for lower electronic states, 7 runs (120 to 121 atoms): 256 to 1,112 s each on 16 vCPUs (AMD EPYC, Intel Xeon).", "a search for resting places and paths, by the learned potential PET-MAD-S 1.6 (121 atoms): 1,048 s on 8 vCPUs (AMD EPYC).", "r²SCAN+rVV10 climbing elastic band in our DFT code, with a search for lower electronic states at its top (121 atoms): 2,620 s on 16 vCPUs (AMD EPYC).", "single points in our DFT code, with searches for lower electronic states, by r²SCAN+rVV10, rev-vdW-DF2, RPBE, 4 runs (1 to 121 atoms): 61 to 11,884 s each on 16 vCPUs (AMD EPYC, Intel Xeon).", "HSE06+rVV10 single point in our DFT code, started from r²SCAN+rVV10's, with searches for lower electronic states, 2 runs (121 atoms): 10,493 to 10,604 s each on 16 vCPUs (Intel Xeon 6975P-C).", "single points in our DFT code, with searches for lower electronic states, by r²SCAN+rVV10 (120 atoms): 2,170 s on 16 vCPUs (Intel Xeon).", "HSE06+rVV10 single point in our DFT code, started from r²SCAN+rVV10's, with searches for lower electronic states, 2 runs (1 to 120 atoms): 13 to 126 s each on one H200.", "r²SCAN+rVV10 relaxation of the solid metal in our DFT code (1 atoms): 17 s on 8 vCPUs (AMD EPYC)."]}